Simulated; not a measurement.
{"formula": "Ca4Mn2O7", "space_group": "Cmce", "property": "magnetic ground state among collinear orders", "method": {"name": "r²SCAN+U (U = 1.7 eV on Mn)", "program": "dft", "known_error": "On oxides and halides with a U in our tests, it told rightly whether a magnet has a net moment or is an antiferromagnet in 158 of 184, missed measured ordered moments by 0.3 μB on average, and gave an order to 10 of 11 that really have none. Its competing phases and elements may have used one too. Put on one zero, their energies agreed within 0.13 meV per atom in nine of ten, but about one magnetic run in fifty ended in another state."}, "notes": ["The moments are spins alone, and a site's is that within a sphere whose radius is about 0.4 of its atom's shortest bond.", "A label such as O2 counts that element's sites, in the structure's order.", "In our tests on oxides, the gap in r²SCAN with a U missed measured ones by 0.5 eV on average, and was about as often too wide as too narrow."], "caution": "Some of these results are doubtful; see the notes after them.", "structure": {"cell": {"a": 12.224, "b": 5.266, "c": 10.055}, "sites": [["Ca", "16g", 0.1516, 0.2128, 0.1246], ["Mn", "8f", 0, 0.2297, 0.376], ["O", "4a", 0, 0, 0], ["O", "8f", 0, 0.0853, 0.6998], ["O", "16g", 0.1604, 0.2297, 0.3809]], "relaxed_in": "r²SCAN+U (U = 1.7 eV on Mn)", "starting_structure": "a calculated one from the Materials Project"}, "values": {"magnetic_order": "antiferromagnetic", "kind_of_order_is_decided_in_this_method": true, "net_moment_μB_per_formula_unit": 0.0, "site_moments_μB": {"Mn": [3.06, -3.06], "O2": [0.05, -0.05]}, "list_of_orders": [{"order": "the ground state's order (spins opposed in all of the Mn–Mn pairs at 3.48 Å, all at 3.69 Å, all at 3.82 Å and all at 6.56 Å)", "energy_meV_per_magnetic_atom": -49}, {"order": "spins opposed in all of the Mn–Mn pairs at 3.48 Å, all at 3.69 Å, all at 3.82 Å and none at 6.56 Å", "energy_meV_per_magnetic_atom": -48}, {"order": "spins opposed in all of the Mn–Mn pairs at 3.48 Å, none at 3.69 Å, all at 3.82 Å and all at 6.56 Å", "energy_meV_per_magnetic_atom": -47}, {"order": "spins opposed in all of the Mn–Mn pairs at 3.48 Å, none at 3.69 Å, all at 3.82 Å and none at 6.56 Å", "energy_meV_per_magnetic_atom": -46}, {"order": "parallel spins", "energy_meV_per_magnetic_atom": 0}]}, "ground_state": {"method": "r²SCAN+U", "program": "dft", "energy_above_hull_meV_per_atom": 28}, "notes_on_the_results": {"notes": ["By their coarse meshes of k-points, the list's energies can be several meV off.", "Spins are opposed in all of the Mn–Mn pairs at 3.47 Å and in all at 3.65 Å. The spins form alternating (001) layers, 2.5 Å apart. The pairs that O bridges at over 140° are Mn–O–Mn at 3.65 Å (144°) and 3.78 Å (180°), all opposed.", "This is the lowest state found from 11 collinear starts. The list's distances and energies, per Mn, are from rougher runs with fewer k-points, on the structure relaxed from parallel spins. With the two compared states relaxed and with the full k-points, this state lies 59 meV per Mn below parallel spins. The list leaves out further states, from −26 up.", "The electrons with a U may settle in several states, and this is the lowest that a search found in this cell."]}}